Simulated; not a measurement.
{"material": "A free film of monoclinic (P2₁/c) HfO2 with (011) faces, 8 layers of cations thick, at its crystal's own lattice, with 3 × (H2O taken up) on each face of the cell", "series": ["A free film of monoclinic (P2₁/c) HfO2 with (011) faces, 8 layers of cations thick, at its crystal's own lattice, with both faces ended alike. What changes is the ending.", "A free film of monoclinic (P2₁/c) HfO2 with (011) faces, 8 layers of cations thick, at its crystal's own lattice, with n × (H2O taken up) on each face of the cell. What changes is the number n.", "A free film of a compound in the phase monoclinic (P2₁/c) with (011) faces, 8 layers of cations thick, at its crystal's own lattice, with 3 × (H2O taken up) on each face of the cell. What changes is the compound.", "A free film of HfO2 with faces that come from the fluorite cube's {110}, 8 layers of cations thick, at its crystal's own lattice, with 3 × (H2O taken up) on each face of the cell. What changes is the phase and its face."], "method": "Plane-wave PAW DFT in VASP 6.6.1, with static nuclei and a 600 eV cutoff, on a neutral periodic film of Hf16O38H12 with 14 Å of vacuum and a dipole correction. It was cut from the crystal's r²SCAN+rVV10 structure (indexed on a cell of 5.087, 5.183 and 5.249 Å at 90.0°, 99.3° and 90.0°), with a face of 5.087 × 7.377 Å at 83.4°. Energies are on a 3×1 k-mesh that is shifted off Γ. Levels are on a 2×2 one with Γ, which can miss a band's edge, and so are HSE06's energies, as differences from r²SCAN+rVV10's. One-shot HSE06 is HSE06's energy and levels on r²SCAN+rVV10's orbitals, without self-consistency. There is no vibrational energy, substrate or electrode. The learned potential PET-MAD, with an electrostatic term of ours, relaxed 1369 arrangements of a face on 3 cuts of the crystal, with the inside held, and then 80 whole films. With its steps, r²SCAN+rVV10 relaxed 3 structures, and this is the lowest that keeps the phase. The others ended +0.06 and +0.16 eV from it. No larger cell was searched, and no other phase unless the film fell into it. Every atom was free, with no symmetry. The other functionals' values are single points on that structure and on its crystal's. By our own marks, a film keeps its phase if at most a twentieth of its middle layers' bonds break, as few are new, and as vectors they lie within 0.42 Å of the crystal's on average. A bond that moves by over 1.2 Å counts as broken.", "known_errors": ["r²SCAN+rVV10's adsorption energies of water, with no vibrations, against 10 heats measured on oxides' powders: 39% off on average (our mark is 25%), and 10 are too large in size; the changes between them are 59% off (mark 50%), and 26 of 33 go the right way. This missed our marks.", "r²SCAN+rVV10's adsorption energies of water and ammonia, with no vibrations, against 6 from thermal desorption off single faces of TiO2 and MgO: 24% off on average (our mark is 25%), and 5 are too large in size; the changes between them are 40% off (mark 50%), and 6 of 6 go the right way. This met our marks.", "r²SCAN+rVV10's surface energies with water, against 7 measured on powders: 62% off on average (our mark is 25%), and 0 are too large in size; the changes between them are 92% off (mark 50%), and 13 of 17 go the right way. This missed our marks.", "The crystals' ionisation energies in HSE06, one-shot or self-consistent, against 9 from photoemission on oxides and GaN: 7% off on average (our mark is 10%), and 3 are too large in size; the changes between them are 71% off (mark 50%), and 24 of 27 go the right way. This missed our marks.", "A search with twice the effort, from another seed, found a lower form, by over 0.02 J/m², in 3 of 34 films with an ending or moved ions that keep their phase. The largest gain was 0.09 J/m², or 8% of their mean surface energy.", "The records give the forms so found, but a film with no such start may have missed as much.", "With hydrogen on the faces, the levels depend on which of several nearly tied arrangements is lowest. In 33 of our first 94 watered films with several forms, those within 0.1 eV of each other differed by over 0.5 eV in the vacuum's step, and by up to 1.9 eV, or 30% of an ionisation energy.", "In PBEsol, Quantum ESPRESSO's energies for each area differ from VASP's by 1.1% on average, in 82 of our bare films.", "On average over the 348 of our bare HfO2 films that had both, one-shot HSE06 differs from self-consistent HSE06 by 0.3% in the energy for each area, +0.05 eV (+0.6%) in the ionisation energy and +0.13 eV (+2.5%) in the gap.", "Another code, our DFT code, with its own PAW files, puts the polar, antipolar and tetragonal crystals' r²SCAN+rVV10 energies over the monoclinic's within 2.1 meV per cation of VASP's, and within 3.5%."], "thickness_at_the_crystal's_density_nm": 1.47, "r²SCAN+rVV10_phase": "Of the 78 bonds that its middle has as cut, it has broken 0, and it has made 0 new. As vectors they lie 0.12 Å from the crystal's. The coordination there is 6.7. So it keeps its phase.", "energies": {"about": "The film's energy over that of its crystal and the gases, for the area of its two faces, so it's their mean. The cell takes up 6 H2O, as free molecules at 0 K.", "surface_energy_J_per_m2": {"r²SCAN+rVV10": -0.183, "r²SCAN": -0.234, "PBEsol": -0.263, "LDA": -0.547, "one-shot HSE06": -0.135}, "the_compound's_usual_phase": "monoclinic (P2₁/c)", "the_film's_energy_over_that_phase's_crystal_and_the_gases_meV_per_cation": {"r²SCAN+rVV10": -53.2, "r²SCAN": -68.1, "PBEsol": -76.5, "LDA": -159.1, "one-shot HSE06": -39.1}, "coverage": "8.05 × (H2O taken up) per nm²", "energy_of_the_change_from_the_bare_film_eV": {"for": "each (H2O taken up)", "r²SCAN+rVV10": -1.68, "r²SCAN": -1.54, "PBEsol": -1.471, "LDA": -1.845, "one-shot HSE06": -1.356, "methods_agree_on_the_sign": "yes"}}, "r²SCAN+rVV10_stress": {"about": "The film's stress beyond its crystal's, as the mean of its two faces. It's positive where a face would shrink, and x is along the cell's first axis.", "surface_stress_N_per_m": {"xx": 0.19, "yy": -0.11, "xy": 0.27}}, "levels_eV": {"the_top's_vacuum_over_the_bottom's": {"r²SCAN+rVV10": -0.01, "r²SCAN": -0.01, "PBEsol": -0.01, "LDA": -0.01}, "about_the_edges": "Against the vacuum beside each face. The film's own edges are its last filled and first empty levels, wherever in the film they lie. The crystal's edges are those of the bulk, placed by the mean potential at the middle layers' cations, so they leave out surface states and confinement.", "the_film's_own_edges": {"r²SCAN+rVV10": {"top": {"ionisation_energy": 5.92, "electron_affinity": 1.2}, "bottom": {"ionisation_energy": 5.93, "electron_affinity": 1.21}, "gap": 4.72}, "one-shot HSE06": {"top": {"ionisation_energy": 6.66, "electron_affinity": 0.79}, "bottom": {"ionisation_energy": 6.67, "electron_affinity": 0.8}, "gap": 5.88}}, "the_crystal's_edges": {"r²SCAN+rVV10": {"top": {"ionisation_energy": 5.89, "electron_affinity": 1.34}, "bottom": {"ionisation_energy": 5.9, "electron_affinity": 1.34}, "gap": 4.56}, "one-shot HSE06": {"top": {"ionisation_energy": 6.63, "electron_affinity": 0.87}, "bottom": {"ionisation_energy": 6.63, "electron_affinity": 0.88}, "gap": 5.75}}, "change_in_the_crystal's_ionisation_energy_from_the_bare_film_as_the_faces'_mean": {"r²SCAN+rVV10": -0.47, "one-shot HSE06": -0.47, "methods_agree_on_the_sign": "yes"}}, "r²SCAN+rVV10_structure": {"about": "Coordinations are Hoppe's effective ones, with their weighted bond lengths. An anion's charge is Bader's, with its hydrogens'. A face's anions are those down to 1.2 Å under its outer layer of cations.", "space_group_within_0.05_A": "P-1", "its_cut_leaves_two_like_faces": true, "the_crystal": {"coordination": 6.8, "bond_A": 2.125, "bader_charge_e": 2.65, "anions": ["4 O on 3 cations at 2.08 Å, -1.30 e", "4 O on 4 cations at 2.19 Å, -1.35 e"]}, "layers_of_cations_from_the_top": {"coordination": [6.6, 6.5, 6.7, 6.7, 6.7, 6.7, 6.5, 6.6], "bond_A": [2.123, 2.113, 2.121, 2.12, 2.119, 2.121, 2.113, 2.123], "bader_charge_e": [2.68, 2.65, 2.65, 2.65, 2.65, 2.65, 2.65, 2.68]}, "spacings_between_them_A": [1.59, 2.108, 1.564, 2.126, 1.564, 2.108, 1.59], "their_changes_from_the_crystal's_percent": [4.3, -1.5, 2.7, -0.7, 2.7, -1.5, 4.3], "each_face's_anions_and_any_foreign_ones_inside": {"top": ["3 O on 3 cations at 2.07 Å, -1.30 e", "2 OH on 1 cation at 2.09 Å, -0.70 e", "1 OH on 2 cations at 2.14 Å, -0.69 e", "1 OH on 3 cations at 2.28 Å, -0.70 e", "1 OH2 on 1 cation at 2.30 Å, +0.00 e"], "bottom": ["3 O on 3 cations at 2.07 Å, -1.30 e", "2 OH on 1 cation at 2.09 Å, -0.70 e", "1 OH on 2 cations at 2.14 Å, -0.69 e", "1 OH on 3 cations at 2.28 Å, -0.70 e", "1 OH2 on 1 cation at 2.30 Å, +0.00 e"]}, "cell_A": [[5.087, 0.0, 0.0], [0.849, 7.328, 0.0], [0.0, 0.0, 31.8]], "fractional_positions": {"H": "0.3949 0.9077 0.7801; 0.7826 0.3204 0.7759; 0.8328 0.6658 0.7617; 0.0272 0.8221 0.7579; 0.1032 0.4509 0.7320; 0.0016 0.0813 0.7288; 0.9051 0.4190 0.2712; 0.8036 0.0493 0.2680; 0.8799 0.6783 0.2421; 0.0744 0.8345 0.2382; 0.1249 0.1798 0.2240; 0.5120 0.5923 0.2199", "O": "0.8374 0.7985 0.7602; 0.7678 0.4103 0.7539; 0.3122 0.9149 0.7528; 0.2314 0.4936 0.7126; 0.8594 0.0942 0.7081; 0.7279 0.6250 0.6909; 0.3966 0.1419 0.6808; 0.2606 0.8240 0.6700; 0.8986 0.3411 0.6472; 0.8027 0.8834 0.6406; 0.4105 0.4600 0.6368; 0.3251 0.0108 0.5951; 0.9367 0.6087 0.5909; 0.8445 0.1343 0.5839; 0.4710 0.6569 0.5628; 0.3507 0.3335 0.5538; 0.9847 0.8568 0.5310; 0.8832 0.3826 0.5255; 0.5045 0.9807 0.5203; 0.4023 0.5195 0.4797; 0.0235 0.1176 0.4745; 0.9221 0.6433 0.4690; 0.5560 0.1667 0.4462; 0.4358 0.8432 0.4372; 0.0623 0.3658 0.4161; 0.9702 0.8914 0.4091; 0.5816 0.4893 0.4049; 0.4964 0.0402 0.3631; 0.1041 0.6168 0.3593; 0.0083 0.1591 0.3528; 0.6462 0.6762 0.3300; 0.5103 0.3583 0.3192; 0.1790 0.8752 0.3091; 0.0474 0.4060 0.2919; 0.6755 0.0066 0.2874; 0.5947 0.5852 0.2472; 0.1397 0.0898 0.2460; 0.0696 0.7018 0.2397", "Hf": "0.5787 0.8878 0.7028; 0.6019 0.3630 0.6950; 0.0605 0.6118 0.6541; 0.0836 0.0729 0.6437; 0.6616 0.4080 0.5879; 0.6779 0.8690 0.5773; 0.1491 0.1226 0.5379; 0.1575 0.5811 0.5290; 0.7493 0.9191 0.4710; 0.7577 0.3776 0.4621; 0.2289 0.6311 0.4227; 0.2452 0.0921 0.4121; 0.8232 0.4273 0.3563; 0.8463 0.8884 0.3459; 0.3049 0.1372 0.3050; 0.3282 0.6123 0.2972"}}, "run_times": ["a crystal's r²SCAN+rVV10 relaxation in VASP, with steps from PET-MAD, 3 runs (12 to 24 atoms): 415 to 482 s each on 16 vCPUs (AMD EPYC).", "a search of the faces with the learned potential PET-MAD, 8 runs (48 to 66 atoms): 98 to 672 s each on 16 vCPUs (AMD EPYC, Intel Xeon).", "a film's r²SCAN+rVV10 relaxation in VASP, with steps from PET-MAD, 4 runs (48 to 66 atoms): 456 to 1,008 s each on 16 vCPUs (AMD EPYC, Intel Xeon).", "relaxations with the learned potential PET-MAD, 6 runs (48 to 66 atoms): 20 to 37 s each on 8 vCPUs (AMD EPYC, Intel Xeon).", "a film's single points in VASP, in r²SCAN+rVV10, r²SCAN, PBEsol and the LDA, with Bader's charges by critic2, 2 runs (48 to 66 atoms): 907 to 1,401 s each on 16 vCPUs (AMD EPYC).", "a film's one-shot HSE06 single point in VASP, after one in r²SCAN+rVV10, 2 runs (48 to 66 atoms): 457 to 841 s each on 16 vCPUs (AMD EPYC, Intel Xeon).", "a crystal's single points in VASP, in r²SCAN+rVV10, r²SCAN, PBEsol and the LDA, with Bader's charges by critic2 (12 atoms): 224 s on 8 vCPUs (AMD EPYC).", "a crystal's one-shot HSE06 single point in VASP, after one in r²SCAN+rVV10, 2 runs (12 atoms): 135 to 172 s each on 8 vCPUs (AMD EPYC).", "a crystal's single points in VASP, in r²SCAN+rVV10, r²SCAN, PBEsol and the LDA, with Bader's charges by critic2 (12 atoms): 176 s on 16 vCPUs (AMD EPYC).", "a film's HSE06 single point in VASP, after one in r²SCAN+rVV10 (48 atoms): 3,229 s on 32 vCPUs (AMD EPYC).", "a crystal's HSE06 single point in VASP, after one in r²SCAN+rVV10 (12 atoms): 598 s on 32 vCPUs (AMD EPYC).", "a crystal's r²SCAN+rVV10 relaxation in VASP, with steps from PET-MAD, 6 runs (12 atoms): 264 to 519 s each on 8 vCPUs (AMD EPYC).", "a molecule's r²SCAN+rVV10 relaxation in VASP, and its single points in the other functionals (3 atoms): 457 s on 16 vCPUs (AMD EPYC)."]}